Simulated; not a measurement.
{"formula": "LuSi", "space_group": "Cmcm", "property": "relaxed structure and ground state", "method": {"name": "B3LYP", "program": "dft", "in_general": "The crystal is relaxed with density functional theory in a plane-wave PAW code, using B3LYP, a hybrid functional that was fitted to molecules, with a fifth of exact exchange, with spin. DFT starts from a learned potential's guess (PET-MAD or PET-OMat) where that lies near the starting structure, and from the starting structure too where the guess goes far. A few collinear magnetic orders are tried wherever a moment survives, and the relaxation keeps the starting symmetry unless such an order lowers it. All this is at 0 K, for perfectly ordered crystals, without zero-point energy, spin–orbit coupling, a Hubbard U or long-range dispersion forces. Here r²SCAN relaxes each crystal first and searches its magnetic orders. B3LYP then relaxes it again on a coarser k-mesh, and its energy is corrected to the usual mesh by the change that r²SCAN shows between the two. In HSE06, where we tested it, that leaves an error of about 2 meV per atom in an insulator, and up to 20 in a metal. Where both functionals give a crystal no moments and a gap of over 0.15 eV, and r²SCAN shows that the coarser mesh displaces its structure, that is corrected in the same way."}, "notes": ["B3LYP began from r²SCAN's result, and ran on a coarser k-mesh. Its energy is corrected to the usual mesh by the change that r²SCAN shows between the two, which in a metal leaves it uncertain by 5 to 20 meV per atom."], "values": {"volume_Å3_per_atom": 20.62, "density_g_per_cm3": 8.18, "formation_energy_eV_per_atom": -0.684, "band_gap_eV": 0.0, "magnetic_order": "none"}, "structure": {"cell": {"a": 4.193, "b": 10.368, "c": 3.794}, "sites": [["Lu", "4c", 0, 0.1409, 0.25], ["Si", "4c", 0, 0.42, 0.25]], "relaxed_in": "B3LYP", "starting_structure": "a calculated one from the Materials Project", "before_relaxation": {"space_group": "Cmcm", "cell": {"a": 4.155, "b": 10.261, "c": 3.744}, "sites": [["Lu", "4c", 0, 0.1407, 0.25], ["Si", "4c", 0, 0.4216, 0.25]]}}, "notes_on_the_results": {"notes": ["Relaxed LuSi: space group Cmcm, 4 atoms in the primitive cell, 20.62 Å³ per atom, 8.18 g/cm³", "Neighbours: Lu has 7 Si (1 at 2.89, 4 at 2.90 and 2 at 3.10 Å) and 6 Lu (2 at 3.48 and 4 at 3.62 Å). Si has 2 Si at 2.52 Å (98° apart) and 7 Lu (1 at 2.89, 4 at 2.90 and 2 at 3.10 Å).", "Formation energy: −0.684 eV per atom, from hcp Lu (space group P6_3/mmc, ferromagnetic in the lowest state that our search found in B3LYP, unlike the real metal) and Si (space group Fd-3m).", "Magnetism: no moments. No lower state with moments came from a search in r²SCAN.", "r²SCAN had relaxed the crystal to 19.83 Å³ per atom.", "Band gap (B3LYP): none, so it is a metal."]}, "run_times": {"this_calculation": ["r²SCAN single point, 6 runs (4 atoms): from 4 s (288 k-points) to 14 s (2,688 k-points) on 4 vCPUs (AMD EPYC), summing to 49 s.", "r²SCAN relaxation (4 atoms, 480 k-points, 6 steps): 12 s on 4 vCPUs (AMD EPYC).", "r²SCAN relaxation (4 atoms, 2,646 k-points, 5 steps): 16 s on 16 vCPUs (AMD EPYC).", "B3LYP relaxation (4 atoms, 288 k-points, 6 steps): 3.5 min on 16 vCPUs (AMD EPYC).", "Together these used 65 vCPU-minutes."]}}